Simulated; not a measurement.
{"formula": "V4AuInC2", "space_group": "P-6m2", "property": "optical response and colour of a metal", "method": {"name": "r²SCAN", "program": "dft", "known_error": "In our tests on 21 metals, its reflectance near 633 nm missed the measured one by 4 percentage points in the median, but by 19 to 28 in copper, TiN and AuAl₂, and in an earlier test by 38 in VN."}, "notes": ["The spectrum is that of independent particles, without local fields or spin–orbit coupling. The free electrons' damping isn't calculated, but taken as 0.1 eV. The transitions between bands are smeared by 0.1 eV, and their lifetimes, which would smooth peaks and dips, are left out.", "A reflectance is a flat surface's at normal incidence, and the colour is that of its mirror reflection in daylight. They and ε are means over polarisations. The film is free-standing and has that mean ε, and the sunlight is AM1.5G. The sphere is far smaller than the wavelength, and a value for a range is a mean over photon energy.", "The lowest plasmon is taken as the first energy at which ε₁ rises through zero with an ε₂ under 2, or under 5 if that zero is sharp. The strongest peak of energy loss can lie far higher. Over 8 eV ε₁ often grazes zero, so the plasmon can be many eV wide, and another zero could have counted. Its energy hasn't been tested against measurement."], "values": {"unscreened_plasma_energy_of_free_electrons_eV": 3.21, "least_unscreened_plasma_energy_over_polarisations_eV": 2.72, "polarisation_of_plasmon_and_onset": "across c", "lowest_plasmon_eV": 12.37, "interband_onset_eV": null, "reflectance_percent": {"450 nm": 54, "550 nm": 56, "633 nm": 60, "650 nm": 60}, "permittivity_at_633_nm": {"ε1": -1.0, "ε2": 29}, "interband_ε2": {"0.5 eV": 37, "0.75 eV": 62, "1 eV": 41, "1.25 eV": 28, "1.5 eV": 30, "2 eV": 27, "3 eV": 13, "5 eV": 13}, "plasmonic_quality_−ε1/ε2_at_633_nm": 0.03, "colour_CIELAB": {"L*": 80, "a*": 2, "b*": 3, "C*": 3}, "sunlight_absorbed_by_an_opaque_piece_percent": 42, "daylight_through_a_10_nm_film_percent": 19, "width_of_hyperbolic_range_eV": 0.0, "absorption_of_a_small_sphere_in_water_um2_per_um3": {"400 to 700 nm": 14, "700 to 1350 nm": 4.2}, "mean_interband_ε2_from_800_to_2500_nm": 40}, "structure": {"cell": {"a": 2.971, "c": 13.369}, "sites": [["V", "2g", 0, 0, 0.3245], ["V", "2h", "1/3", "2/3", 0.166], ["Au", "1a", 0, 0, 0], ["In", "1d", "1/3", "2/3", 0.5], ["C", "2i", "2/3", "1/3", 0.2448]], "relaxed_in": "r²SCAN", "starting_structure": "a calculated one from the Open Quantum Materials Database"}, "ground_state": {"method": "r²SCAN", "program": "dft", "energy_above_hull_meV_per_atom": 57, "magnetic_order": "none"}, "notes_on_the_results": {"notes": ["The free electrons' plasma energy is 3.21 eV (3.4 across c and 2.7 along c). The plasmon is given for light polarised across c, where the crystal conducts best. That polarisation's ε₁ first rises through zero at 0.45 eV, but with an ε₂ of 42 that is too damped to count as a plasmon. The lowest zero that is sharp, or has little loss, is the plasmon at 12.37 eV.", "Up to 8 eV, the mean ε₂ of the transitions between bands has local peaks of 65 at 0.8 eV and 16 at 4.5 eV. For light polarised across c, the ε₂ of the transitions between bands is already over 1 at 0.3 eV, the lowest energy that is looked at, so no onset is given. A clear window, in which it stays under 1 just above the plasmon, is looked for only where the plasmon lies under 5 eV.", "Between 0.5 and 5 eV, a small sphere of it in water absorbs with its most prominent peak at 3.40 eV, where its cross-section for each volume is 29 μm² per μm³ and ε is 0.92 + 8.1i for the polarisation that absorbs most. By 5 eV that cross-section has risen further, to 42. The sphere's plasmon needs ε₁ near −3.5 and a small ε₂.", "From 4.37 eV to 5.47 eV, ε₁ is negative for one polarisation and positive for another, and that is the widest of several such stretches. But to count as hyperbolic it has to be larger in size than ε₂ in both, and no such range is 0.05 eV wide. Within that stretch it comes nearest at 4.72 eV, where ε is −2.1 + 12i across c and 3.4 + 17i along c."]}, "run_times": {"this_property": ["r²SCAN single point with independent-particle optics (8 atoms, 900 k-points, 101 bands, k·p interpolation between the k-points): 2.9 min on 4 vCPUs (Intel Xeon)."]}}